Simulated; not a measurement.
{"formula": "C6H5Cl2NaO4S", "space_group": "P2_1/c", "property": "band gap", "method": {"name": "HSE06, without phonons or spin–orbit coupling, but for the values that name the coupling", "program": "dft", "known_error": "In our tests on crystals other than halides to which it gave 4 to 6 eV, HSE06 missed 14 measured band gaps by 0.4 eV on average, nearly always too narrow, and 28 edges of absorption by as much, either way."}, "notes": ["Coordinates of k are in the reciprocal axes of the conventional cell."], "structure": {"cell": {"a": 16.934, "b": 5.42, "c": 10.642, "beta": 105.64}, "sites": [["Na", "4e", 0.0805, 0.1006, 0.2156], ["H", "4e", 0.0661, 0.1537, 0.9218], ["H", "4e", 0.0855, 0.5738, 0.3496], ["H", "4e", 0.2603, 0.6681, 0.7503], ["H", "4e", 0.408, 0.1355, 0.1158], ["H", "4e", 0.4781, 0.1091, 0.8074], ["C", "4e", 0.2534, 0.5332, 0.1156], ["C", "4e", 0.2933, 0.6824, 0.2198], ["C", "4e", 0.296, 0.162, 0.5784], ["C", "4e", 0.3739, 0.6306, 0.2869], ["C", "4e", 0.3766, 0.2117, 0.6466], ["C", "4e", 0.4159, 0.0665, 0.7522], ["O", "4e", 0.05, 0.0706, 0.8373], ["O", "4e", 0.1058, 0.1395, 0.5616], ["O", "4e", 0.1258, 0.6996, 0.6058], ["O", "4e", 0.1395, 0.63, 0.9012], ["S", "4e", 0.1472, 0.5872, 0.04], ["Cl", "4e", 0.2518, 0.1516, 0.9469], ["Cl", "4e", 0.4213, 0.6908, 0.9216]], "relaxed_in": "r²SCAN+rVV10", "starting_structure": "a measured one from the Crystallography Open Database"}, "values": {"band_gap_eV": 4.79, "gap_type": "direct", "valence_top_at": "zone-boundary point k = (0, 0.5, 0)", "conduction_bottom_at": "zone-boundary point k = (0, 0.5, 0)", "least_direct_gap_eV": 4.79, "band_gap_with_spin_orbit_eV": 4.79}, "ground_state": {"method": "r²SCAN+rVV10", "program": "dft", "energy_above_hull_meV_per_atom": 225, "band_gap_eV": 3.99, "magnetic_order": "none"}, "notes_on_the_results": {"notes": ["The valence bands are as high at a point near k = (0.33, 0.47, 0), to within 0.01 eV.", "Spin–orbit coupling doesn't change the gap in r²SCAN on this structure, and so is taken not to change HSE06's."]}, "run_times": {"this_property": ["HSE06 single point with band energies (76 atoms, 8 k-points, bands at 5 k-points): 63 s on 32 vCPUs (AMD EPYC).", "r²SCAN single point, 2 runs (76 atoms): 11 s (15 k-points) and 25 s (48 k-points) on 16 vCPUs (AMD EPYC).", "r²SCAN single point with band energies, 6 runs (76 atoms, 15 k-points): from 18 s (bands at 18 k-points) to 39 s (bands at 48 k-points) on 16 vCPUs (AMD EPYC), summing to 2.9 min.", "r²SCAN+SOC single point with band energies (76 atoms, 15 k-points, with a search for the band edges over many further k-points): 65 s on 16 vCPUs (AMD EPYC).", "Together these used 1.8 vCPU-hours.", "Of these, the runs added for a study of the band edges with spin–orbit coupling (methods run: r²SCAN, r²SCAN+SOC) used 73 vCPU-minutes.", "A calculation may also rest on runs that weren't added for it."]}}